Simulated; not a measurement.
{"formula": "CaRhIrGa2", "space_group": "I-4m2", "property": "optical response and colour of a metal", "method": {"name": "r²SCAN", "program": "dft", "known_error": "In our tests on 21 metals, its reflectance near 633 nm missed the measured one by 4 percentage points in the median, but by 19 to 28 in copper, TiN and AuAl₂, and in an earlier test by 38 in VN."}, "notes": ["The spectrum is that of independent particles, without local fields or spin–orbit coupling. The free electrons' damping isn't calculated, but taken as 0.1 eV. The transitions between bands are smeared by 0.1 eV, and their lifetimes, which would smooth peaks and dips, are left out.", "A reflectance is a flat surface's at normal incidence, and the colour is that of its mirror reflection in daylight. They and ε are means over polarisations. The film is free-standing and has that mean ε, and the sunlight is AM1.5G. The sphere is far smaller than the wavelength, and a value for a range is a mean over photon energy.", "The lowest plasmon is taken as the first energy at which ε₁ rises through zero with an ε₂ under 2, or under 5 if that zero is sharp. The strongest peak of energy loss can lie far higher. Over 8 eV ε₁ often grazes zero, so the plasmon can be many eV wide, and another zero could have counted. Its energy hasn't been tested against measurement."], "structure": {"cell": {"a": 4.283, "c": 9.885}, "sites": [["Ca", "2a", 0, 0, 0], ["Rh", "2c", 0, 0.5, 0.25], ["Ir", "2d", 0, 0.5, 0.75], ["Ga", "4e", 0, 0, 0.3696]], "relaxed_in": "r²SCAN", "starting_structure": "a calculated one from the Alexandria database"}, "values": {"unscreened_plasma_energy_of_free_electrons_eV": 2.92, "least_unscreened_plasma_energy_over_polarisations_eV": 2.2, "polarisation_of_plasmon_and_onset": "across c", "lowest_plasmon_eV": 13.66, "interband_onset_eV": null, "reflectance_percent": {"450 nm": 50, "550 nm": 52, "633 nm": 56, "650 nm": 57}, "permittivity_at_633_nm": {"ε1": -2.1, "ε2": 18}, "interband_ε2": {"0.5 eV": 23, "0.75 eV": 19, "1 eV": 46, "1.25 eV": 42, "1.5 eV": 27, "2 eV": 18, "3 eV": 11, "5 eV": 6.0}, "plasmonic_quality_−ε1/ε2_at_633_nm": 0.12, "colour_CIELAB": {"L*": 77, "a*": 1, "b*": 2, "C*": 2}, "sunlight_absorbed_by_an_opaque_piece_percent": 42, "daylight_through_a_10_nm_film_percent": 26, "width_of_hyperbolic_range_eV": 0.0, "absorption_of_a_small_sphere_in_water_um2_per_um3": {"400 to 700 nm": 19, "700 to 1350 nm": 4.1}, "mean_interband_ε2_from_800_to_2500_nm": 33}, "ground_state": {"method": "r²SCAN", "program": "dft", "energy_above_hull_meV_per_atom": 0, "magnetic_order": "none"}, "notes_on_the_results": {"notes": ["The free electrons' plasma energy is 2.92 eV (3.2 across c and 2.2 along c). The plasmon is given for light polarised across c, where the crystal conducts best. That polarisation's ε₁ first rises through zero at 0.61 eV, but with an ε₂ of 17 that is too damped to count as a plasmon. The lowest zero that is sharp, or has little loss, is the plasmon at 13.66 eV.", "Up to 8 eV, the mean ε₂ of the transitions between bands has a local peak of 59 at 1.1 eV. For light polarised across c, the ε₂ of the transitions between bands is already over 1 at 0.3 eV, the lowest energy that is looked at, so no onset is given. A clear window, in which it stays under 1 just above the plasmon, is looked for only where the plasmon lies under 5 eV.", "At 633 nm, depending on the polarisation, it reflects 57% across c and 54% along c, a contrast of 2 points by the unrounded values.", "The absorption of a small sphere of it in water has no strong, clear peak between 0.5 and 5 eV, but rises to 71 μm² per μm³ by 5 eV. The sphere's plasmon needs ε₁ near −3.5 and a small ε₂.", "From 2.15 eV to 5.15 eV, ε₁ is negative for one polarisation and positive for another, and that is the widest of several such stretches. But to count as hyperbolic it has to be larger in size than ε₂ in both, and no such range is 0.05 eV wide. Within that stretch it comes nearest at 4.24 eV, where ε is −2.1 + 6.0i across c and 2.8 + 7.2i along c."]}, "run_times": {"this_property": ["r²SCAN single point with independent-particle optics (5 atoms, 600 k-points, 79 bands, k·p interpolation between the k-points): 55 s on 4 vCPUs (AMD EPYC)."]}}